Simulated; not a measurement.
{"formula": "LuIr2", "space_group": "Fd-3m", "property": "relaxed structure and ground state", "method": {"name": "r²SCAN+D4", "program": "dft", "in_general": "The crystal is relaxed with density functional theory in a plane-wave PAW code, using r²SCAN+D4, with spin. That is r²SCAN, a meta-GGA functional, with the D4 correction for dispersion forces. DFT starts from a learned potential's guess (PET-MAD or PET-OMat) where that lies near the starting structure, and from the starting structure too where the guess goes far. A few collinear magnetic orders are tried wherever a moment survives, and the relaxation keeps the starting symmetry unless such an order lowers it. All this is at 0 K, for perfectly ordered crystals, without zero-point energy, spin–orbit coupling or a Hubbard U. D4 adds an attraction between pairs of atoms, whose strength goes by their elements, their numbers of neighbours and their estimated charges, and a term for triples. For many elements the pairs' strength can change abruptly with the number of neighbours, which put steps of up to 40 meV per atom in the energies of their measured crystals as we scaled the cells. Such steps turned up with Be, Na, Mg, K, Ca, Cr, Mn, Fe, Co, Ni, Rb, Sr, Tc, Ru, Pd, In, Sn, Cs, Ba, Eu, Re, Os, Tl and Pb, though seldom with some of them. Smaller ones, of up to about 7 meV per atom, also turned up with some of the other elements, most often Mo and W."}, "values": {"volume_Å3_per_atom": 17.19, "density_g_per_cm3": 18.01, "formation_energy_eV_per_atom": -0.866, "band_gap_eV": 0.0, "magnetic_order": "none"}, "structure": {"origin_choice": 2, "cell": {"a": 7.444}, "sites": [["Lu", "8a", 0.125, 0.125, 0.125], ["Ir", "16d", 0.5, 0.5, 0.5]], "relaxed_in": "r²SCAN+D4", "starting_structure": "a measured one from the Crystallography Open Database", "before_relaxation": {"space_group": "Fd-3m", "origin_choice": 2, "cell": {"a": 7.453}, "sites": [["Lu", "8a", 0.125, 0.125, 0.125], ["Ir", "16d", 0.5, 0.5, 0.5]]}}, "measured": ["Measured at an unlisted temperature: a = 7.453 Å (Takano et al., Solid State Communications 61, 611, 1987; COD 1522985). The relaxed volume is 0.4% smaller."], "notes_on_the_results": {"notes": ["Relaxed LuIr₂: space group Fd-3m, 6 atoms in the primitive cell, 17.19 Å³ per atom, 18.01 g/cm³", "Neighbours: Lu has 12 Ir at 3.09 Å and 4 Lu at 3.22 Å. Ir has 6 Ir at 2.63 Å and 6 Lu at 3.09 Å [icosahedron].", "Formation energy: −0.866 eV per atom, from hcp Lu (space group P6_3/mmc, ferromagnetic in r²SCAN+D4, unlike the real metal; the moments lower it by about 25 meV per atom) and fcc Ir (space group Fm-3m).", "Magnetism: no moments. No lower state came from starting with parallel spins.", "Band gap (r²SCAN+D4): none, so it is a metal. The density of states at the Fermi level, averaged over about 0.1 eV, is 0.55 per eV per atom."]}, "run_times": {"this_calculation": ["r²SCAN+D4 single point, 5 runs (6 atoms): from 3 s (7×7×7 k-mesh, light settings) to 5 s (1,024 k-points) on 4 vCPUs (AMD EPYC), summing to 20 s.", "r²SCAN+D4 relaxation (6 atoms, 7×7×7 k-mesh, 4 steps): 4 s on 4 vCPUs (AMD EPYC).", "r²SCAN+D4 single point with band energies (6 atoms, 432 k-points, bands at 83 k-points): 6 s on 4 vCPUs (AMD EPYC).", "Together these used 2.0 vCPU-minutes."]}}